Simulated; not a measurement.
{"formula": "Ca2Mg(PO4)2·2H2O", "space_group": "P-1", "property": "spin–orbit splittings at the band edges", "method": {"name": "r²SCAN with spin–orbit coupling", "program": "dft", "known_error": "In our tests on 11 semiconductors with no atom heavier than tellurium, r²SCAN's split-off energies were typically 5% under the measured ones (in Carrier and Wei, arXiv:cond-mat/0403409), while its gaps are usually too narrow, and its spin splittings have had only one test against measurement (Sakano et al., arXiv:1205.3005)."}, "notes": ["The bands, and so the gap, were made self-consistent with spin–orbit coupling, with no atom moved.", "The crystal has an inversion, which with time reversal keeps every level twofold, so no band's spins are split.", "Coordinates of k are in the reciprocal axes of the conventional cell.", "The remaining notes are on the crystal's structure and ground state.", "The gap in r²SCAN is typically 20 to 30% too narrow, by our tests."], "structure": {"cell": {"a": 5.438, "b": 5.718, "c": 6.779, "alpha": 107.44, "beta": 97.22, "gamma": 108.65}, "sites": [["Ca", "2i", 0.3479, 0.6987, 0.2391], ["Mg", "1a", 0, 0, 0], ["H", "2i", 0.0803, 0.1698, 0.6831], ["H", "2i", 0.1457, 0.1231, 0.3974], ["P", "2i", 0.3359, 0.6658, 0.7559], ["O", "2i", 0.0686, 0.9497, 0.2779], ["O", "2i", 0.1063, 0.666, 0.8719], ["O", "2i", 0.2799, 0.3769, 0.6144], ["O", "2i", 0.3655, 0.8425, 0.6244], ["O", "2i", 0.4038, 0.2543, 0.0713]], "relaxed_in": "r²SCAN", "starting_structure": "a measured one from the Crystallography Open Database"}, "values": {"r²SCAN_gap_without_the_coupling_eV": 6.35, "r²SCAN_gap_with_the_coupling_eV": 6.35, "valence_top_at": "zone-boundary point k = (0, 0.5, −0.5)", "conduction_bottom_at": "Γ", "valence_spin_splitting_meV": 0, "valence_spin_splitting_coefficient_α_eV_Å": 0, "conduction_spin_splitting_meV": 0, "conduction_spin_splitting_coefficient_α_eV_Å": 0}, "ground_state": {"method": "r²SCAN", "program": "dft", "energy_above_hull_meV_per_atom": 0, "magnetic_order": "none"}, "notes_on_the_results": {"notes": ["Without the coupling, neither edge is a threefold level that lies clear of the other bands, so no split-off energy is given."]}, "run_times": {"this_property": ["r²SCAN+SOC single point with band energies (19 atoms, 60 k-points, with a search for the band edges over many further k-points): 10 s on 16 vCPUs (AMD EPYC)."]}}